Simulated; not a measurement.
{"formula": "MgGa2GeN4", "space_group": "I-42m", "property": "point defect", "of": {"defect": "Al on Mg's site"}, "method": {"name": "r²SCAN supercell at one k-point, searched from several starting structures in PBEsol, corrected for its size, and set against HSE06's band edges", "program": "VASP 6.6.1, with our DFT code for the band edges and the permittivity, and pydefect 0.10.1 for the correction", "known_error": "Twenty donors' levels were 0.15 eV from measured ones on average, but the seven deeper than 0.1 eV were 0.4 off and the worst 1.4; formation energies were 0.5 eV off for Schottky and Frenkel pairs, nearly all in halides, and a like calculation of neutral oxygen vacancies was 0.8 eV off."}, "notes": ["Charges from +1 to −1 were calculated, in a supercell of 80 atoms whose images lie 9.9 Å apart. There, at one mean-value k-point, away from Γ, VASP relaxed nine defect structures with PBEsol, and then, with r²SCAN, the best at each charge that the defect held. A relaxation stops, often at its first step in the second functional, once it is predicted to gain under 4 meV more in the first or 8 meV in the second, and that gain is counted. One that runs out of steps may have up to 50 meV left. The size correction (after Kumagai and Oba) uses a static permittivity of 9.1 to 9.7 by axis.", "The remaining notes are on the crystal's structure and ground state.", "The gap in r²SCAN is typically 20 to 30% too narrow, by our tests."], "caution": "Some of these results are doubtful; see the notes after them.", "structure": {"cell": {"a": 4.574, "c": 8.815}, "sites": [["Mg", "2a", 0, 0, 0], ["Ga", "4d", 0, 0.5, 0.25], ["Ge", "2b", 0, 0, 0.5], ["N", "8i", 0.2319, 0.2319, 0.3742]], "relaxed_in": "r²SCAN", "starting_structure": "a calculated one from the Alexandria database"}, "values": {"host_band_gap_eV": 3.43, "stable_charges": [1, 0], "transition_levels": [{"charges": "+1/0", "above_valence_band_eV": 3.39, "below_conduction_band_eV": 0.03, "kind": "shallow donor"}], "formation_energy_with_fermi_level_at_valence_band_top_eV": {"+1": -1.67, "0": 1.73}, "formation_energy_with_fermi_level_in_mid_gap_eV": 0.05, "growth_for_these_energies": {"favours_the_defect": "most", "chemical_potentials_from_elements_at_0_K_eV": {"Al": -2.23, "Mg": -0.88}, "in_equilibrium_with": ["the phases into which the crystal would decompose, in its place", "elemental Ge", "N₂ gas at 1000 K and 1 bar", "solid MgGeN₂ from the Materials Project", "solid AlN from the Materials Project"]}}, "ground_state": {"method": "r²SCAN", "program": "our DFT code", "energy_above_hull_meV_per_atom": 24, "magnetic_order": "none"}, "notes_on_the_results": {"notes": ["Aligned by the mean electrostatic potential, HSE06's valence-band top lies 0.57 eV below r²SCAN's, and its conduction-band bottom 0.24 eV above r²SCAN's, whose gap is 2.62 eV with the supercell's settings. Unless it is said below, a deep level stays put while those edges move, so its depth changes by that edge's shift.", "The level (+1/0) is shallow: no deeper state of its electron was found by a search that began in PBEsol, and a hydrogen-like model with a calculated band mass of 0.21 free-electron masses binds it by roughly 0.034 eV.", "At a charge of +1, it has 4 N at 1.92 Å, where Mg had 4 N at 2.06 Å.", "These energies put the crystal 24 meV per atom above its competing phases of other formulas, which is within the functional's error, so it is taken as level with them, which narrows the chemical potentials' range or fixes them.", "At a charge of −1 the extra electrons spread widely from each of the search's usual starting structures that settled in PBEsol, whose conduction band lies too low. So three distorted starting structures were relaxed again at a k-point where that band lies 1.00 eV higher. None gave a settled structure with those electrons localised in the gap. A DX centre isn't ruled out.", "N₂ is taken as no richer than at 1000 K and 1 bar, and all else is at 0 K. With the Fermi level less than 1.67 eV above the valence-band top its energy is below zero, so it would form until it had pushed the Fermi level back.", "Only the nearest neighbours are listed, so longer bonds may be left out. HSE06 often makes so wide a gap too narrow, by a few tenths of an eV or, in the widest, by over 2 eV, so levels may lie further from one edge or both than is given, and one just inside the true gap may be missed. The edges' error also passes into the formation energies of charged states, and of those with a shallow or localised carrier."]}, "run_times": {"this_property": ["Our DFT code, r²SCAN single point (8 atoms, 5×5×5 k-mesh): 6 s on 4 vCPUs (AMD EPYC).", "Our DFT code, HSE06 single point with band energies (8 atoms, 5×5×5 k-mesh, bands at 1 k-point): 22 s on 16 vCPUs (AMD EPYC).", "Our DFT code, r²SCAN single point with band energies (8 atoms, 245 k-points, bands at 4 k-points): 7 s on 4 vCPUs (AMD EPYC).", "Our DFT code, r²SCAN DFPT Γ-point phonons, permittivity and Born charges with their ground state (8 atoms, 147 k-points, further k-points of its own for the field's response): 18 s on 16 vCPUs (AMD EPYC).", "pydefect, finite-size charge corrections, 8 runs: 2 to 3 s each on 4 vCPUs (AMD EPYC), summing to 20 s.", "Its runs, timed or not, include those on the perfect crystal, and any on an element, but not those behind its hull of competing phases."]}}